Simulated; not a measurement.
{"formula": "PrRe4Si2", "space_group": "Cmmm", "property": "optical response and colour of a metal", "method": {"name": "r²SCAN", "program": "our DFT code", "known_error": "In our tests on 21 metals, its reflectance near 633 nm missed the measured one by 4 percentage points in the median, but by 19 to 28 in copper, TiN and AuAl₂, and in an earlier test by 38 in VN."}, "notes": ["The spectrum is that of independent particles, without local fields or spin–orbit coupling. The free electrons' damping isn't calculated, but taken as 0.1 eV. The transitions between bands are smeared by 0.1 eV, and their lifetimes, which would smooth peaks and dips, are left out.", "A reflectance is a flat surface's at normal incidence, and the colour is that of its mirror reflection in daylight. They and ε are means over polarisations. The film is free-standing and has that mean ε, and the sunlight is AM1.5G. The sphere is far smaller than the wavelength, and a value for a range is a mean over photon energy. The dip is the lowest clear local minimum from 390 to 750 nm, and its place is only rough.", "The 4f electrons of Pr are held in the core, so every transition from or to them is missing.", "The lowest plasmon is taken as the first energy at which ε₁ rises through zero with an ε₂ under 2, or under 5 if that zero is sharp. The strongest peak of energy loss can lie far higher. Over 8 eV ε₁ often grazes zero, so the plasmon can be many eV wide, and another zero could have counted. Its energy hasn't been tested against measurement.", "The remaining notes are on the crystal's structure and ground state.", "A real form can lie above another if it is made at high pressure or temperature. DFT can also misrank two forms, as r²SCAN puts rutile above anatase, and hcp Co above bcc.", "Pr is calculated as trivalent, with its 4f electrons held in the core, so their moment and levels are left out. Its PAW file is pslibrary's, regenerated with an added f projector that was set by agreement with VASP.", "The ground state's values with spin–orbit coupling are our DFT code's without it, plus the changes that VASP finds in r²SCAN, since our DFT code can't add it with our PAW files that hold 4f electrons in the core."], "caution": "The crystal's structure or ground state is in some doubt; see the notes after the results.", "structure": {"cell": {"a": 4.179, "b": 13.913, "c": 4.148}, "sites": [["Pr", "2a", 0, 0, 0], ["Re", "4i", 0, 0.3027, 0], ["Re", "4j", 0, 0.1925, 0.5], ["Si", "4j", 0, 0.4095, 0.5]], "relaxed_in": "r²SCAN", "starting_structure": "a calculated one from the Materials Project"}, "values": {"unscreened_plasma_energy_of_free_electrons_eV": 3.59, "least_unscreened_plasma_energy_over_polarisations_eV": 2.22, "polarisation_of_plasmon_and_onset": "along a", "lowest_plasmon_eV": 18.41, "interband_onset_eV": null, "reflectance_percent": {"450 nm": 46, "550 nm": 41, "633 nm": 41, "650 nm": 42}, "permittivity_at_633_nm": {"ε1": 10, "ε2": 12}, "dip_in_reflectance": {"wavelength_nm": 620, "reflectance_percent": 41}, "interband_ε2": {"0.5 eV": 24, "0.75 eV": 32, "1 eV": 22, "1.25 eV": 14, "1.5 eV": 16, "2 eV": 12, "3 eV": 19, "5 eV": 15}, "colour_CIELAB": {"L*": 71, "a*": 1, "b*": -5, "C*": 5}, "sunlight_absorbed_by_an_opaque_piece_percent": 52, "daylight_through_a_10_nm_film_percent": 32, "width_of_hyperbolic_range_eV": 0.0, "absorption_of_a_small_sphere_in_water_um2_per_um3": {"400 to 700 nm": 7.2, "700 to 1350 nm": 5.6}, "mean_interband_ε2_from_800_to_2500_nm": 21}, "ground_state": {"method": "r²SCAN", "program": "our DFT code", "energy_above_hull_meV_per_atom": 10, "magnetic_order_without_4f_moments": "none"}, "notes_on_the_results": {"notes": ["The free electrons' plasma energy is 3.59 eV (4.3 along a, 2.2 along b and 3.9 along c). The plasmon is given for light polarised along a, where the crystal conducts best. That polarisation's ε₁ first rises through zero at 0.72 eV, but with an ε₂ of 31 that is too damped to count as a plasmon. The lowest zero that is sharp, or has little loss, is the plasmon at 18.41 eV.", "Up to 8 eV, the mean ε₂ of the transitions between bands has local peaks of 33 at 0.8 eV and 26 at 3.5 eV. For light polarised along a, the ε₂ of the transitions between bands is already over 1 at 0.3 eV, the lowest energy that is looked at, so no onset is given. A clear window, in which it stays under 1 just above the plasmon, is looked for only where the plasmon lies under 5 eV.", "At 633 nm, depending on the polarisation, it reflects 45% along a, 35% along b and 43% along c, a contrast of 10 points.", "Between 0.5 and 5 eV, a small sphere of it in water absorbs with its most prominent peak at 1.20 eV, where its cross-section for each volume is 6.8 μm² per μm³ and ε is −0.24 + 12i for the polarisation that absorbs most. By 5 eV that cross-section has risen further, to 36. The sphere's plasmon needs ε₁ near −3.5 and a small ε₂.", "From 0.39 eV to 1.20 eV, ε₁ is negative for one polarisation and positive for another, and that is the widest of several such stretches. But to count as hyperbolic it has to be larger in size than ε₂ in both, and no such range is 0.05 eV wide. Within that stretch it comes nearest at 1.08 eV, where ε is −0.32 + 22i along a, 8.0 + 18i along b and −7.6 + 17i along c.", "The remaining notes are on the crystal's structure and ground state.", "The crystal lies 10 meV per atom above another structure of this formula, one built by analogy with a form of NdRe₄Si₂, in space group Pnnm."]}, "run_times": {"this_property": ["Our DFT code, r²SCAN single point with independent-particle optics (7 atoms, 512 k-points, 62 empty bands): 19 min on 4 vCPUs (AMD EPYC)."]}}